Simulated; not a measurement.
{"formula": "Zr2CuGa2", "space_group": "C2/m", "property": "plasma frequency and Fermi velocity", "method": {"name": "r²SCAN", "program": "The DFT code and BoltzTraP2 26.3.1", "known_error": "In our tests on 28 metals, its plasma frequencies missed the measured ones by 13% in the median and were mostly too high, most of all in the magnets Fe and FeSn, at 1.7 and 2.6 times the measured."}, "notes": ["BoltzTraP2 interpolated the bands from 326 irreducible k-points. The sums over the Fermi surface are at 300 K, without spin–orbit coupling. The plasma frequency is Drude's, unscreened. All electrons are taken to have one mean free path λ, which isn't calculated. Correlations that make electrons heavier are left out."], "structure": {"cell": {"a": 10.016, "b": 4.069, "c": 9.661, "beta": 117.29}, "sites": [["Zr", "4i", 0.0033, 0, 0.3231], ["Zr", "4i", 0.1832, 0, 0.0969], ["Cu", "4i", 0.278, 0, 0.653], ["Ga", "4i", 0.356, 0, 0.4351], ["Ga", "4i", 0.4767, 0, 0.1183]], "relaxed_in": "r²SCAN", "starting_structure": "a calculated one from the Alexandria database"}, "values": {"plasma_frequency_eV": 3.22, "rms_fermi_velocity_1e5_m_per_s": 4.2, "resistivity_times_mean_free_path_1e-16_ohm_m2": 20.5, "lowest_plasma_frequency_eV": 2.96, "highest_plasma_frequency_eV": 3.67, "resistivity_times_mean_free_path_along_best_axis_1e-16_ohm_m2": 15.6, "resistivity_times_mean_free_path_along_worst_axis_1e-16_ohm_m2": 25.4}, "ground_state": {"method": "r²SCAN", "program": "dft", "energy_above_hull_meV_per_atom": 6, "magnetic_order": "none"}, "notes_on_the_results": {"notes": ["The plasma frequency is 3.67 eV at 18° from c, 2.99 at 18° from the normal to the bc plane and 2.96 along b, with a root mean square of 3.22. On their own k-mesh, these sums have 0.39 states per eV and atom at the Fermi level.", "The resistivity times λ is 15.6 × 10⁻¹⁶ Ω m² at 16° from c, 23.3 at 16° from the normal to the bc plane and 25.4 along b, with a harmonic mean of 20.5."]}, "run_times": {"this_property": ["r²SCAN single point with band energies, 3 runs (10 atoms, 288 k-points): from 12 s (bands at 134 k-points) to 21 s (bands at 326 k-points) on 16 vCPUs (AMD EPYC), summing to 52 s.", "BoltzTraP2, band interpolation and Boltzmann transport, 2 runs (10 atoms, 6 bands): 3 s (134 irreducible k-points) and 4 s (326 irreducible k-points) on 4 vCPUs (AMD EPYC).", "Together these used 14 vCPU-minutes."]}}